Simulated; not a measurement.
{"fragment": "AlCpI", "formula": "AlC5H5I", "abbreviations": {"Cp": "cyclopentadienyl, C5H5"}, "face": "θ-CuAl₂(001)", "about": "Part of a network of reactions for the thermal atomic layer deposition of CuAl2 on itself. The slab was cut from the crystal at rev-vdW-DF2's lattice (a = 6.044, c = 4.870 Å), and is 7.1 Å thick, with its lowest 55% of atoms held and Al outermost. In rev-vdW-DF2 it had the lowest surface energy of 29 endings of 9 low-index faces that aren't polar, each in its smallest cell, at chemical potentials midway between those of the film's equilibria with its two neighbouring solids. In rev-vdW-DF2's tests of this slab with Cl, CO and an adatom, a finer k-mesh than the energies' moved an energy of adsorption by up to 0.07 eV (5.8%), a wider cell (where the site was the same) by 0.02 eV (1.8%), and more held layers by 0.10 eV (8.0%), where the percentages are of those energies' mean size. The film is taken to be this form of the crystal, though it may grow in another, or be amorphous.", "method": "Plane-wave PAW DFT. rev-vdW-DF2 made the structures and vibrations, from starts that learned potentials proposed, and r²SCAN+rVV10, optB88-vdW and RPBE are single points on those structures. optB88-vdW is close kin to rev-vdW-DF2, so their agreement shows little, and RPBE has no dispersion, so it binds large fragments too weakly. A star marks what is adsorbed. Each fragment is alone in its cell on a clean face, where a film that grows is crowded and rough. Energies are electronic, with no zero-point energy unless they say so. The slab is Al64Cu24, with its lowest 48 atoms held, in a cell of 1.46 nm² by 25 Å, with a dipole correction. Its k-mesh is 3×3 for structures and 3×3 for energies, which are extrapolated from a Gaussian smearing of 0.2 eV. Each energy had a search for lower electronic states. rev-vdW-DF2's also tested for a magnet, and the other methods have spin only where it found one. Free molecules and solids were relaxed in rev-vdW-DF2 too, in cells and meshes of their own, and each method has one cutoff for them and the slab. Atoms count as bonded within 1.22 times the sum of their covalent radii plus 0.1 Å, and hollows of different stacking aren't told apart. Wavenumbers are with the slab held still, so by the reduced mass the stretch of a bond to one of its atoms is too low, by up to about half where that atom is much the lighter.", "search": "The learned potential PET-MAD relaxed 112 starts, which were made by docking it at random sites. It then tried 96 changes to the lowest. Another learned potential relaxed 144 more starts. DFT relaxed 5 of the proposed structures.", "known_errors": ["Against 9 binding energies of H, O and small molecules on Ru, Rh and Ir, derived from measurements, the mean absolute error was 0.33 eV (29% of the mean size) in rev-vdW-DF2, 0.49 (43%) in r²SCAN+rVV10, 0.33 (29%) in optB88-vdW and 0.29 (25%) in RPBE. In rev-vdW-DF2, all of them were too strong. RPBE's error is mostly that of NH₃ and two alkanes, which it binds too weakly or not at all. In rev-vdW-DF2, 7 differences between them of over 0.2 eV (0.61 on average) were 25% off, and 100% had the right sign. So rev-vdW-DF2 missed our pass mark (0.2 eV and 25%, with differences under 50% off and 85% right in sign). Trends between faces are barely tested. No measured case had a halogen, a precursor or a large ligand, or was on Mo or a compound.", "In all 26 whole reactions that were checked against tabulated enthalpies (of metal halides, carbonyls and RuO₄), all four methods put the way from the gaseous precursor to the film too far uphill, by a mean 1.6 to 1.9 eV a molecule (47% to 57% of the mean size). Their spread doesn't show this error, and how it's shared among the steps is unknown.", "A random 75 early fragments were searched again, about three times as hard and from another seed. In rev-vdW-DF2 that found a state over 0.1 eV lower (3% of a mean formation energy) in 6 of them, by at most 0.8 eV. The larger ones among them had had about 50 to 65 starts on PET-MAD, where later ones have 112."], "first_starts_that_became_something_else_on_PET-MAD": {"Al(Cp)* + I*": 34, "AlI* + (Cp)*": 1}, "formation_energy_eV": {"reaction": "Al(solid) + 5 CH4(g) + HI(g) → AlCpI* + 8 H2(g)", "rev-vdW-DF2": 3.6, "r²SCAN+rVV10": 4.34, "optB88-vdW": 3.39, "RPBE": 5.01, "range": "1.62 eV, 40% of their mean size (0.95 eV without RPBE)", "signs": "agree"}, "in_rev-vdW-DF2": {"bonded": "Al to 2 Al; I to 1 Al", "bonds_to_the_slab_Å": {"Al1–Al(s)": [2.63, 2.95], "I12–Al(s)": [2.75]}, "own_bonds_Å": {"Al1–C2": 2.42, "Al1–C4": 2.31, "C2–C4": 1.42, "Al1–C6": 2.21, "C4–C6": 1.43, "Al1–C8": 2.24, "C6–C8": 1.43, "Al1–C10": 2.38, "C2–C10": 1.42, "C8–C10": 1.42, "Al1–I12": 2.98}, "bader_charge_e": -0.59, "bader_charges_e": {"Al1": 0.91, "C2": -0.15, "C4": -0.22, "C6": -0.27, "C8": -0.24, "C10": -0.17, "I12": -0.73}, "work_function_eV": {"clean": 4.06, "with_it": 3.91}, "largest_move_of_a_slab_atom_Å": 0.29, "poses_and_their_eV_above_it_on_the_structures_mesh": [["Al to 2 Al; I to 1 Al", 0.0], ["Al to 4 Al and 1 Cu; C to 1 Al (×3); I to 1 Al", 0.22], ["Al to 3 Al and 1 Cu; C to 1 Al (×3); I to 1 Al", 0.26], ["Al to 3 Al; C to 1 Al (×2); I to 1 Al", 0.32]], "structure_Å": "Al1 0.00 0.00 2.44; C2 2.04 -0.92 3.36; H3 2.94 -1.08 2.78; C4 0.96 -1.84 3.47; H5 0.90 -2.82 3.01; C6 -0.06 -1.23 4.27; H7 -1.01 -1.68 4.55; C8 0.41 0.07 4.65; H9 -0.14 0.79 5.25; C10 1.70 0.25 4.08; H11 2.30 1.15 4.15; I12 -2.84 0.82 2.87; Al(s) -0.49 -1.57 -0.01; Al(s) 0.67 1.29 0.25; Al(s) -2.42 0.31 0.20"}, "run_times": ["a search for a fragment's poses with the learned potential PET-MAD (100 atoms): 771 s on 16 vCPUs (AMD EPYC).", "relaxations with a learned potential, and not DFT (100 atoms): 25 s on one shared H100.", "rev-vdW-DF2 relaxation of a slab, 6 runs (88 to 100 atoms): 45 to 845 s each on 16 vCPUs (AMD EPYC, Intel Xeon).", "rev-vdW-DF2 single point on a slab, with a search for lower electronic states, 3 runs (88 to 100 atoms): 29 to 666 s each on 16 vCPUs (AMD EPYC, Intel Xeon).", "r²SCAN+rVV10 single point on a slab, with a search for lower electronic states, 2 runs (88 to 100 atoms): 112 to 133 s each on 16 vCPUs (AMD EPYC).", "optB88-vdW single point on a slab, with a search for lower electronic states, 2 runs (88 to 100 atoms): 32 to 105 s each on 16 vCPUs (AMD EPYC, Intel Xeon).", "RPBE single point on a slab, with a search for lower electronic states, 2 runs (88 to 100 atoms): 34 s each on 16 vCPUs (AMD EPYC).", "rev-vdW-DF2 force constants of an adsorbate by finite differences in the DFT code, 2 runs (100 atoms): 1,017 to 2,826 s each on 16 vCPUs (AMD EPYC, Intel Xeon)."]}